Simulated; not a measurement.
{"formula": "YAg2In", "space_group": "Fm-3m", "property": "vacancy", "of": {"defect": "In vacancy", "charge": 0}, "method": {"name": "r²SCAN supercell, relaxed in a fixed cell", "program": "dft", "known_error": "In 25 pure metals the vacancy's energy was 0.3 eV from the measured one on average and up to 1.1 eV off; no alloy or metallic compound was checked, and of magnetic compounds only two oxides, whose O vacancies were 0.3 and 0.9 eV too high."}, "values": {"formation_energy_with_its_atom_put_in_its_element_eV": null, "element_as": null, "change_of_net_moment_muB": null}, "structure": {"cell": {"a": 6.952}, "sites": [["Y", "4a", 0, 0, 0], ["Ag", "8c", 0.25, 0.25, 0.25], ["In", "4b", 0.5, 0.5, 0.5]], "relaxed_in": "r²SCAN", "starting_structure": "a measured one from the Crystallography Open Database"}, "ground_state": {"method": "r²SCAN", "program": "dft", "energy_above_hull_meV_per_atom": 0, "magnetic_order": "none"}, "notes_on_the_results": {"notes": ["Its energy isn't settled. One Ag lies 7.6 Å away, about as far as the supercell reaches, yet its bond to one Ag, which is 5.8 Å from the defect, goes from 3.48 to 3.20 Å. So the distortion may be that of the defect and its copies together, and a lone one's may differ. In a supercell of 48 atoms that repeats every 9.8 Å, the calculation gave 2.50 eV for the vacancy, against tetragonal In (space group I4/mmm). A lone vacancy's energy in this crystal may be very different, so nothing here counts as a value. A learned potential (PET-OMat) gave DFT its first guess."]}, "run_times": {"this_property": ["The learned potential PET-OMat, relaxations of a supercell with a vacancy (47 atoms, 1 defect position): 26 s on 16 vCPUs (AMD EPYC).", "r²SCAN relaxation in a fixed cell, 2 runs (18 k-points, 4 steps): 31 s (47 atoms) and 32 s (48 atoms) on 16 vCPUs (AMD EPYC).", "r²SCAN single point, 4 runs (47 atoms): from 27 s (18 k-points) to 75 s (144 k-points) on 16 vCPUs (AMD EPYC), summing to 3.1 min.", "r²SCAN single point, 2 runs (4 atoms): 5 s (6×6×6 k-mesh) and 7 s (12×12×12 k-mesh) on 4 vCPUs (AMD EPYC).", "Together these used 74 vCPU-minutes.", "Its runs, timed or not, include those on the perfect crystal, but not any shared ones behind its element's energy."]}}